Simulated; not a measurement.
{"formula": "Y2Ti2O7", "space_group": "C2/m", "property": "dielectric response", "method": {"name": "r²SCAN perturbation theory, at 0 K", "program": "dft", "known_error": "In our tests against measurements, in r²SCAN, electronic permittivities under 5, in transition metals' compounds, were typically 10% off (4 crystals), and static ones under 20 were 4% off (85, mostly measured at room temperature)."}, "notes": ["The indices and the reflectance, at normal incidence, hold well below the gap and above the vibrations, and the polarisability is by Clausius and Mossotti's relation. A single permittivity is a mean over directions, and the single index and the reflectance follow from the mean electronic permittivity. The principal indices are listed lowest first, and the birefringence is their spread.", "Tensors have x along a and y in the plane of a and b, and a Born tensor is that of the atom at its site's listed position, with a row for each direction of the field. An element's sites are numbered in the structure's order.", "The listed frequencies are harmonic, at Γ and transverse, with each degenerate set given once. Stability away from Γ wasn't calculated.", "The remaining notes are on the crystal's structure and ground state.", "In a wide-gap oxide of Ti, V, Nb, Ta, Mo or W, the gap in r²SCAN is typically 0 to 15% below the measured edge of absorption, by our tests."], "caution": "The crystal's structure or ground state is in some doubt; see the notes after the results.", "values": {"static_permittivity": 14.5, "electronic_permittivity": 3.87, "ionic_permittivity": 10.7, "refractive_index": 1.97, "principal_refractive_indices": [1.94, 1.947, 2.013], "birefringence": 0.073, "reflectance_below_the_gap": 0.106, "electronic_polarisability_Å3_per_formula_unit": 18.9, "static_permittivity_tensor": [[22.4, 0, -2.4], [0, 10.1, 0], [-2.4, 0, 11.2]], "electronic_permittivity_tensor": [[4.05, 0, -0.03], [0, 3.76, 0], [-0.03, 0, 3.8]], "born_charges_e": [{"site": "Y", "mean": 4.01, "tensor": [[3.94, 0, 0.09], [0, 4.13, 0], [0.04, 0, 3.95]]}, {"site": "Ti", "mean": 4.52, "tensor": [[5.36, 0, -0.27], [0, 3.97, 0], [-0.22, 0, 4.23]]}, {"site": "O1", "mean": -2.61, "tensor": [[-5.69, 0, 1.35], [0, -0.85, 0], [1.47, 0, -1.28]]}, {"site": "O2", "mean": -2.47, "tensor": [[-2.26, 0, -1.06], [0, -1.82, 0], [-0.75, 0, -3.32]]}, {"site": "O3", "mean": -2.38, "tensor": [[-2.1, 0.05, 0.29], [0.26, -2.93, 1.45], [0.1, 1.5, -2.11]]}], "infrared_active_frequencies_cm-1": [108, 161, 171, 191, 248, 269, 296, 322, 377, 416, 535, 596, 623, 648, 851], "permittivity_that_each_adds": [3.13, 0.52, 0.21, 0.02, 1.47, 0.57, 0.64, 0.68, 0.1, 1.03, 0.11, 0.44, 0.9, 0.73, 0.12], "other_optical_frequencies_cm-1": [119, 135, 173, 212, 262, 280, 338, 342, 371, 392, 411, 492, 674, 707, 792], "highest_polar_longitudinal_frequency_cm-1": 933}, "measured": ["Measured on Y2Ti2O7 (Fd-3m): refractive index 2.34 (quoted bulk value)."], "structure": {"cell": {"a": 6.768, "b": 9.361, "c": 5.218, "beta": 101.17}, "sites": [["Y", "4g", 0, 0.3098, 0], ["Ti", "4i", 0.2449, 0, 0.4027], ["O", "2c", 0, 0, 0.5], ["O", "4i", 0.4219, 0, 0.7226], ["O", "8j", 0.2337, 0.1626, 0.2082]], "relaxed_in": "r²SCAN", "starting_structure": "a calculated one from the Alexandria database"}, "ground_state": {"method": "r²SCAN", "program": "dft", "energy_above_hull_meV_per_atom": 43, "magnetic_order": "none"}, "notes_on_the_results": {"notes": ["Of the 10.7 that the ions add to the mean permittivity, 3.13 comes from the vibration at 108 cm⁻¹ (kinetic energy 63% O and 32% Ti), 1.47 from that at 248 cm⁻¹ (62% O and 36% Y) and 1.03 from that at 416 cm⁻¹ (87% O). The polar vibrations' mean frequency, weighted by what each adds and taken over inverse squares, is 174 cm⁻¹.", "The lowest optical vibration's kinetic energy is 63% O and 32% Ti, and the highest one's 97% O.", "The structure's symmetry forbids piezoelectricity.", "The remaining notes are on the crystal's structure and ground state.", "The crystal lies 43 meV per atom above another structure of this formula, one built by analogy with a form of Nd₂Ti₂O₇, in space group P2_1.", "Another structure of this formula, a measured one (COD 4030878) in space group Fd-3m, lies 34 meV per atom below the crystal."]}, "run_times": {"this_property": ["r²SCAN DFPT Γ-point phonons, permittivity and Born charges with their ground state (11 atoms, 64 k-points, further k-points of its own for the field's response): 15 s on 16 vCPUs (AMD EPYC)."]}}